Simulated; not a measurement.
{"material": "amorphous SiO₂/largely crystalline HfO₂ with an oxide layer of 75% La and 25% Ac", "family": "dipole layers between amorphous silica and largely crystalline hafnia", "design": {"dopant": "Ac", "codopant": "La", "share": 75}, "added_cations_1e14_per_cm2": {"Ac": 1.81, "La": 5.44}, "method": "Learned potentials made this structure. NEP89 quenched the two films, and PET-MAD relaxed them, and then, with every mass set to 25 u, melted the middle of the stack at 5000 K, held it at 3200 K for 4.5 ps, cooled it to 1400 K in 9 ps and then to 100 K, and relaxed it. r²SCAN at 500 eV (PAW, Γ point, dipole correction) then relaxed it for up to 12 steps, towards 0.12 eV/Å. Atoms tagged 0 stayed where the potentials put them, and those tagged 2 moved as one body. The undoped stacks' and crystalline oxides' values were calculated beforehand in the DFT code, with the same PAW files. A threshold shift is the vacuum step of a blank, which is the same stack with a layer of HfO₂, less this stack's.", "check_against_measurements": "This method missed its check: for six elements, differences between mean shifts were 0.32 V off, where 0.25 was allowed and predicting no change gives 0.44. That supports a large change's direction, and not its size. The other quantities are unchecked. No measured shift was compared for Ac.", "limits": "There is no silicon channel, gate metal or fixed charge, and the layer was put at the interface by hand. The potentials have no explicit long-range electrostatics. PET-MAD's energies favour large dipoles more than r²SCAN's do, so it probably exaggerates differences between layers. The slab's free faces can set its gap. The melt's height is fixed by an assumed volume for each oxide, which the added thickness mostly repeats.", "note": "This is one small glass. Its step scatters from glass to glass by 0.6 to 1.2 V, depending on the layer, so only the mean of many is a prediction. A state's shares are as the DFT code divides it among the atoms, and another division would give other shares.", "zero_of_the_shifts": "The blank only adds HfO₂ to HfO₂, which should shift nothing, yet its vacuum step lies 0.26 ± 0.05 V from that of the stack with no layer, for an unknown cause. So the zero of these shifts is unsure by about that much, and those from the blank were mostly more negative than the measured ones.", "threshold_shift_of_all_cells_V": {"mean": -0.598, "standard_error": 0.068, "cells": 128, "mean_from_the_stack_with_no_layer": -0.333}, "r2SCAN": {"vacuum_step_hafnia_less_silica_eV": -0.659, "slab_gap_eV": 3.941, "highest_filled_state_shares": {"Si": 0.0, "O": 0.94, "Hf": 0.04, "La": 0.0, "Ac": 0.01}, "lowest_empty_state_shares": {"Si": 0.01, "O": 0.12, "Hf": 0.06, "La": 0.81, "Ac": 0.0}, "threshold_shift_V": -1.258, "largest_force_left_eV_per_angstrom": 0.749, "dopants": {"Ac": {"effective_coordination_number": 6.54, "oxygen_bond_angstrom": 2.553, "share_of_its_oxygens_on_Si": 0.15, "share_of_its_oxygens_on_Hf": 1.0}, "La": {"effective_coordination_number": 4.82, "oxygen_bond_angstrom": 2.407, "share_of_its_oxygens_on_Si": 0.68, "share_of_its_oxygens_on_Hf": 0.48}}, "Si_O_Si_bridges": 38, "oxygens_on_one_Si": 21, "O_O_bonds": 0}, "structure_from_the_learned_potentials": {"cell_angstrom": [10.5, 10.5, 29.0], "elements": "Si Si O O Si O Si O O O O O Si O O O Si O O O O Si O O Si O O O O O Si O O O O O O Si O O Si O O O Si O O O O O O Si O Si O O O Si O Si Si O Si Si Si Si Si O Si O Si O O O O Hf O Hf O O Hf O O Hf Hf Hf O Hf Hf O Hf O O O O O O O O Hf Hf O O O Hf Hf O Hf O O O O O Hf O O Hf Hf O O O Hf O O O O O Hf O O O Hf Hf O O O O Hf Hf Hf O O O O La La O Ac O O La O O O La O Ac O La O O O La O", "tags": "11101100101010010100111100111001100011101110011100100000011110100000011022212222111112112111122221212221221222112112221111211121112221221121212111111111111111111111", "positions_angstrom": [[9.75, 7.083, 13.204], [7.593, 5.095, 12.819], [9.634, 7.584, 9.718], [8.092, 8.083, 7.486], [0.21, 2.797, 8.886], [8.118, 6.643, 13.125], [3.524, 4.917, 7.512], [3.116, 3.634, 6.567], [2.002, 0.525, 15.963], [4.098, 6.416, 5.02], [1.722, 8.908, 9.771], [0.769, 2.7, 5.591], [9.509, 8.172, 15.869], [2.774, 8.664, 5.99], [2.64, 6.227, 7.153], [7.446, 1.561, 9.586], [5.498, 5.743, 5.652], [0.461, 4.2, 9.707], [1.29, 6.825, 5.064], [4.812, 10.078, 5.584], [3.479, 0.301, 10.438], [4.69, 3.438, 9.597], [0.223, 6.163, 12.316], [5.762, 1.004, 11.687], [6.309, 0.128, 5.778], [5.06, 5.32, 7.159], [0.814, 9.95, 18.078], [4.096, 2.906, 10.989], [3.524, 4.489, 9.063], [6.863, 2.955, 7.221], [2.055, 2.389, 6.547], [5.034, 2.116, 8.72], [4.283, 8.362, 9.814], [10.346, 6.828, 7.405], [1.585, 2.335, 8.105], [8.13, 5.674, 8.499], [3.287, 1.265, 12.774], [7.312, 0.944, 11.101], [8.401, 1.564, 12.096], [6.619, 6.899, 5.596], [0.408, 0.483, 15.464], [10.364, 1.619, 9.954], [6.227, 6.705, 10.199], [3.594, 10.123, 8.019], [2.75, 7.057, 5.759], [7.956, 4.941, 11.197], [6.096, 4.211, 9.634], [7.678, 9.856, 11.032], [6.418, 1.572, 5.019], [9.166, 7.465, 5.164], [5.303, 7.95, 12.359], [3.431, 10.082, 6.413], [10.021, 4.987, 5.654], [7.791, 7.989, 5.879], [2.642, 0.963, 6.049], [6.151, 4.342, 5.045], [6.517, 0.387, 7.363], [9.932, 0.408, 18.251], [9.635, 8.628, 12.707], [3.189, 9.536, 9.485], [4.156, 1.336, 11.45], [9.66, 3.036, 7.574], [7.149, 5.405, 9.845], [9.029, 7.041, 8.325], [10.364, 6.546, 5.794], [6.956, 3.012, 5.588], [6.589, 1.735, 8.249], [8.534, 3.008, 5.192], [9.867, 3.431, 5.999], [8.501, 4.073, 13.668], [4.886, 7.337, 10.886], [7.341, 9.453, 5.326], [6.034, 7.483, 23.975], [8.427, 9.232, 21.968], [3.227, 0.482, 23.922], [2.115, 4.691, 16.0], [5.706, 2.233, 22.164], [9.844, 0.479, 22.453], [6.034, 0.483, 23.975], [3.177, 9.234, 21.966], [4.486, 6.269, 13.502], [9.508, 7.788, 17.427], [5.728, 6.167, 18.267], [1.195, 2.564, 19.969], [6.573, 0.115, 16.72], [7.178, 9.232, 23.552], [10.137, 7.625, 20.371], [2.689, 0.49, 17.965], [4.592, 7.483, 22.448], [9.998, 3.965, 20.387], [8.676, 8.361, 19.219], [10.003, 6.98, 14.847], [6.95, 1.985, 17.264], [5.706, 5.732, 22.163], [3.176, 2.234, 21.966], [0.785, 0.48, 23.978], [3.176, 5.736, 21.966], [9.808, 10.092, 19.909], [8.475, 3.984, 23.927], [6.728, 5.773, 19.987], [1.93, 5.73, 23.553], [6.034, 3.984, 23.977], [0.455, 9.231, 22.165], [0.578, 3.821, 15.034], [7.179, 5.732, 23.554], [1.93, 2.23, 23.553], [8.535, 6.178, 19.139], [7.179, 2.232, 23.554], [0.784, 3.981, 23.981], [3.225, 3.983, 23.921], [3.228, 5.288, 17.665], [7.884, 8.433, 15.595], [8.426, 2.234, 21.969], [3.314, 5.782, 19.624], [4.587, 0.632, 17.157], [3.226, 7.483, 23.924], [9.842, 7.48, 22.454], [4.593, 3.984, 22.449], [1.809, 0.606, 20.159], [7.086, 3.938, 19.343], [7.206, 5.176, 16.248], [0.103, 5.657, 19.388], [0.454, 5.731, 22.166], [5.394, 0.354, 20.173], [1.75, 7.097, 19.51], [6.074, 8.846, 17.665], [0.454, 2.231, 22.168], [1.321, 9.114, 20.015], [0.364, 4.997, 17.51], [6.937, 7.982, 20.039], [0.786, 7.48, 23.978], [1.931, 9.229, 23.552], [9.842, 3.98, 22.454], [4.72, 4.381, 20.224], [8.476, 7.483, 23.928], [8.476, 0.481, 23.926], [1.827, 4.487, 19.962], [5.173, 9.016, 19.489], [4.594, 0.484, 22.45], [6.541, 6.981, 16.542], [5.705, 9.234, 22.162], [2.462, 2.392, 18.385], [8.426, 5.735, 21.968], [8.357, 10.272, 18.04], [3.966, 1.336, 14.837], [10.057, 9.829, 10.64], [3.594, 3.356, 15.771], [7.423, 1.757, 19.817], [5.364, 7.225, 15.023], [3.719, 6.321, 11.461], [9.17, 3.865, 16.269], [3.223, 9.276, 18.947], [0.169, 1.173, 14.043], [5.99, 5.037, 13.096], [1.24, 6.272, 10.248], [4.51, 7.318, 20.39], [5.149, 3.711, 17.664], [6.165, 0.147, 14.818], [7.165, 9.08, 13.265], [2.892, 5.78, 14.526], [10.009, 1.167, 16.665], [10.394, 9.439, 15.443], [10.235, 2.902, 12.646], [10.005, 1.883, 18.994]]}, "structure_after_r2SCAN": {"cell_angstrom": [10.5, 10.5, 29.0], "elements": "Si Si O O Si O Si O O O O O Si O O O Si O O O O Si O O Si O O O O O Si O O O O O O Si O O Si O O O Si O O O O O O Si O Si O O O Si O Si Si O Si Si Si Si Si O Si O Si O O O O Hf O Hf O O Hf O O Hf Hf Hf O Hf Hf O Hf O O O O O O O O Hf Hf O O O Hf Hf O Hf O O O O O Hf O O Hf Hf O O O Hf O O O O O Hf O O O Hf Hf O O O O Hf Hf Hf O O O O La La O Ac O O La O O O La O Ac O La O O O La O", "tags": "11101100101010010100111100111001100011101110011100100000011110100000011022212222111112112111122221212221221222112112221111211121112221221121212111111111111111111111", "positions_angstrom": [[10.006, 7.262, 13.062], [7.808, 5.318, 12.818], [9.672, 7.61, 9.683], [8.092, 8.083, 7.486], [0.22, 2.851, 8.865], [8.37, 6.864, 13.052], [3.524, 4.917, 7.512], [3.116, 3.634, 6.567], [2.591, 1.29, 15.368], [4.098, 6.416, 5.02], [1.809, 8.819, 9.677], [0.769, 2.7, 5.591], [10.184, 8.741, 15.494], [2.774, 8.664, 5.99], [2.64, 6.227, 7.153], [7.577, 1.679, 9.47], [5.498, 5.743, 5.652], [0.49, 4.248, 9.674], [1.29, 6.825, 5.064], [4.812, 10.078, 5.584], [3.513, 0.188, 10.432], [4.705, 3.448, 9.653], [0.376, 6.217, 12.186], [5.89, 1.069, 11.483], [6.309, 0.128, 5.778], [5.06, 5.32, 7.159], [1.451, 10.768, 17.536], [4.059, 2.822, 10.996], [3.542, 4.486, 9.066], [6.863, 2.955, 7.221], [2.055, 2.389, 6.547], [5.061, 2.132, 8.758], [4.34, 8.253, 9.675], [10.346, 6.828, 7.405], [1.585, 2.335, 8.105], [8.13, 5.674, 8.499], [3.648, 1.046, 12.832], [7.483, 1.255, 11.04], [8.293, 2.213, 11.994], [6.619, 6.899, 5.596], [1.035, 0.976, 14.849], [10.379, 1.732, 9.978], [6.345, 6.763, 10.124], [3.594, 10.123, 8.019], [2.75, 7.057, 5.759], [8.105, 5.078, 11.186], [6.105, 4.23, 9.774], [8.036, 10.224, 11.08], [6.418, 1.572, 5.019], [9.166, 7.465, 5.164], [5.42, 8.102, 12.195], [3.431, 10.082, 6.413], [10.021, 4.987, 5.654], [7.791, 7.989, 5.879], [2.642, 0.963, 6.049], [6.151, 4.342, 5.045], [6.517, 0.387, 7.363], [10.53, 1.176, 17.646], [9.902, 8.776, 12.5], [3.278, 9.448, 9.444], [4.258, 1.222, 11.392], [9.66, 3.036, 7.574], [7.206, 5.418, 9.868], [9.029, 7.041, 8.325], [10.364, 6.546, 5.794], [6.956, 3.012, 5.588], [6.589, 1.735, 8.249], [8.534, 3.008, 5.192], [9.867, 3.431, 5.999], [8.8, 4.371, 13.652], [4.996, 7.336, 10.822], [7.341, 9.453, 5.326], [6.768, 8.355, 23.446], [9.16, 10.104, 21.439], [3.96, 1.354, 23.393], [2.558, 5.204, 15.756], [6.439, 3.105, 21.635], [10.577, 1.351, 21.924], [6.767, 1.355, 23.446], [3.91, 10.106, 21.436], [4.71, 6.532, 13.523], [10.305, 8.601, 17.085], [6.253, 6.98, 17.904], [1.751, 3.488, 19.212], [7.192, 0.909, 16.273], [7.911, 10.104, 23.023], [10.861, 8.531, 19.872], [3.272, 1.389, 17.303], [5.326, 8.355, 21.919], [10.638, 4.803, 19.835], [9.33, 9.221, 18.799], [10.449, 7.35, 14.646], [7.712, 2.777, 16.729], [6.439, 6.604, 21.634], [3.91, 3.106, 21.437], [1.518, 1.351, 23.449], [3.91, 6.608, 21.437], [10.511, 11.042, 19.407], [9.208, 4.856, 23.398], [7.388, 6.578, 19.522], [2.663, 6.602, 23.024], [6.767, 4.856, 23.448], [1.188, 10.103, 21.636], [1.072, 4.237, 14.816], [7.912, 6.604, 23.024], [2.663, 3.102, 23.024], [9.186, 7.063, 18.687], [7.912, 3.104, 23.024], [1.518, 4.853, 23.452], [3.958, 4.854, 23.392], [3.867, 5.97, 17.235], [8.532, 8.994, 15.282], [9.16, 3.106, 21.44], [4.016, 6.61, 19.117], [5.213, 1.658, 16.579], [3.96, 8.355, 23.395], [10.575, 8.352, 21.924], [5.326, 4.856, 21.92], [2.515, 1.619, 19.421], [7.813, 4.8, 18.78], [7.726, 5.868, 15.956], [0.765, 6.565, 18.93], [1.188, 6.602, 21.637], [6.056, 1.222, 19.66], [2.457, 7.963, 18.981], [6.57, 9.68, 17.156], [1.187, 3.103, 21.639], [2.034, 10.007, 19.426], [0.964, 5.701, 17.165], [7.558, 8.823, 19.515], [1.519, 8.352, 23.449], [2.664, 10.101, 23.023], [10.575, 4.852, 21.925], [5.449, 5.231, 19.764], [9.209, 8.355, 23.399], [9.209, 1.353, 23.397], [2.507, 5.319, 19.49], [5.78, 9.882, 19.002], [5.327, 1.356, 21.921], [7.11, 7.678, 16.216], [6.438, 10.105, 21.633], [2.81, 3.352, 17.452], [9.16, 6.606, 21.439], [8.94, 11.012, 17.609], [4.784, 2.25, 14.238], [10.308, 9.918, 10.583], [4.337, 4.352, 15.021], [8.119, 2.608, 19.331], [5.85, 7.715, 14.739], [3.926, 6.296, 11.474], [9.675, 4.391, 16.049], [3.865, 10.206, 18.369], [0.669, 1.497, 13.37], [6.233, 5.213, 13.13], [1.337, 6.363, 10.16], [5.124, 8.211, 19.895], [5.836, 4.505, 17.105], [6.792, 0.724, 14.401], [7.334, 9.256, 13.109], [2.973, 6.632, 14.407], [10.513, 1.632, 15.984], [11.169, 9.87, 14.91], [10.344, 3.276, 12.28], [10.549, 2.751, 18.188]]}, "run_times": ["melt and quench of 2 cells with the learned potential PET-MAD, 64 runs (164 atoms): 1,995 to 6,386 s each on 4 vCPUs (AMD EPYC, Intel Xeon).", "r²SCAN relaxation, 128 runs (164 atoms): 280 to 3,078 s each on 16 vCPUs (AMD EPYC, Intel Xeon).", "HSE06 single point, 4 runs (164 atoms): 790 to 1,304 s each on 16 vCPUs (AMD EPYC, Intel Xeon)."]}